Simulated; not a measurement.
{"formula": "FeNi6Ga", "space_group": "P4/mmm", "property": "relaxed structure and formation energy", "method": {"name": "r²SCAN", "program": "dft", "known_error": "On magnetic metals in our tests, it missed measured formation enthalpies by 0.08 eV per atom and volumes by 2% on average. Its competing phases and elements may have used any of our builds. Put on one zero, their energies agreed within 0.13 meV per atom in nine of ten, but about one magnetic run in fifty ended in another state."}, "notes": ["A learned potential took the relaxation's first steps, and DFT finished it. No distortion of lower symmetry was looked for, except any that an order of spins or orbitals brings, so the crystal may be unstable against one.", "The hull is built from a list of measured and predicted phases of these elements, in the same method. Most of those were relaxed by a learned potential and then loosely by DFT, which in a few left the potential's cell as it was.", "In our tests the cohesive energies of 22 transition metals missed by 0.4 eV per atom on average, and a compound carries its elements' errors in proportion.", "The states at the Fermi level are averaged over about 0.1 eV.", "A label such as Ni1 counts that element's sites, in the structure's order.", "The formation energy is relative to ferromagnetic bcc Fe, ferromagnetic fcc Ni and α-Ga.", "Our list of phases has no other structure of this formula, so none was compared.", "r²SCAN puts the magnetic metals Cr, Fe and Co too low in energy beside many of their compounds, so one that has been made can seem unstable, most of all where that element is among its competing phases. In our tests, the formation energies of CoSb, Co₂P, Zr₂Co, HfCo₂, FeGe, FeSi and Cr₃Si lay about 0.1 to 0.2 eV per atom above measured ones, but those of Pt's alloys with Cr or Fe (CrPt₃, FePt, FePt₃ and Fe₃Pt) lay about as far below.", "r²SCAN can give a metal moments that are too large, or that the real one lacks, and can choose the wrong order."], "values": {"formation_energy_eV_per_atom": -0.206, "energy_above_hull_meV_per_atom": 1, "cohesive_energy_eV_per_atom": 4.63, "band_gap_eV": 0.0, "states_at_fermi_level_per_eV_per_atom": 0.48, "unenhanced_sommerfeld_coefficient_mJ_per_K2_per_mol_of_atoms": 1.14, "density_g_per_cm3": 9.04, "volume_Å3_per_atom": 10.97, "magnetic_order": "ferromagnetic", "kind_of_order_is_decided_in_this_method": true, "net_moment_μB_per_formula_unit": 6.42, "dimensions_of_bonding": 3, "is_polar": false, "nearest_neighbours_Å": {"Fe–Ni": 2.47, "Ni–Ni": 2.47, "Ni–Ga": 2.5}, "neighbours": {"Fe": "12 Ni (8 at 2.47 and 4 at 2.50 Å) [cuboctahedron]", "Ni1": "8 Ni at 2.47 Å and 4 Fe at 2.50 Å [cuboctahedron]", "Ni2": "4 Ga at 2.50 Å and 8 Ni at 2.51 Å [cuboctahedron]", "Ni3": "2 Fe at 2.47 Å, 8 Ni (2 at 2.47, 4 at 2.50 and 2 at 2.51 Å) and 2 Ga at 2.51 Å [cuboctahedron]", "Ga": "12 Ni (4 at 2.50 and 8 at 2.51 Å) [cuboctahedron]"}, "shortest_distances_of_other_pairs_Å": {"Fe–Ga": 3.51, "Fe–Fe": 3.53, "Ga–Ga": 3.53}, "lowest_mixture_of_other_formulas": [{"formula": "Fe2Ni9Ga", "space_group": "P4/mmm", "share_of_atoms": 0.5, "formation_energy_eV_per_atom": -0.182, "structure_is_from": "Alexandria"}, {"formula": "FeNi9Ga2", "space_group": "P4/mmm", "share_of_atoms": 0.5, "formation_energy_eV_per_atom": -0.231, "structure_is_from": "the Materials Project"}], "energy_above_that_mixture_meV_per_atom": 1}, "structure": {"cell": {"a": 3.535, "c": 7.026}, "sites": [["Fe", "1a", 0, 0, 0], ["Ni", "1c", 0.5, 0.5, 0], ["Ni", "1d", 0.5, 0.5, 0.5], ["Ni", "4i", 0, 0.5, 0.2457], ["Ga", "1b", 0, 0, 0.5]], "relaxed_in": "r²SCAN", "before_relaxation": {"source": "a calculated one from the Alexandria database", "space_group": "P4/mmm", "cell": {"a": 3.57, "c": 7.083}, "sites": [["Fe", "1a", 0, 0, 0], ["Ni", "1c", 0.5, 0.5, 0], ["Ni", "1d", 0.5, 0.5, 0.5], ["Ni", "4i", 0, 0.5, 0.2448], ["Ga", "1b", 0, 0, 0.5]]}}, "notes_on_the_results": {"notes": ["The relaxed crystal is itself among the listed phases, one from Alexandria."]}, "run_times": {"relaxation_and_ground_state": ["The learned potential PET-OMat, first guess at the structure, which DFT may not use (8 atoms): 8 s on 4 vCPUs (Intel Xeon).", "r²SCAN single point, 11 runs: from 9 s (8 atoms, 384 k-points, light settings) to 37 s (16 atoms, 192 k-points, spin-polarised, light settings) on 4 vCPUs (AMD EPYC), summing to 3.8 min.", "r²SCAN single point, 5 runs (spin-polarised): from 15 s (32 atoms, 98 k-points, light settings) to 65 s (32 atoms, 256 k-points) on 16 vCPUs (AMD EPYC), summing to 2.3 min.", "r²SCAN relaxation, 3 runs (spin-polarised): from 12 s (8 atoms, 432 k-points, 6 steps) to 50 s (32 atoms, 128 k-points, 4 steps) on 16 vCPUs (AMD EPYC), summing to 81 s.", "r²SCAN single point with band energies (8 atoms, 980 k-points, bands at 242 k-points, spin-polarised): 16 s on 16 vCPUs (AMD EPYC).", "Together these used 79 vCPU-minutes."]}}